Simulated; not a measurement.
{"material": "amorphous In₆₀Ga₁₇Zn₁₃W₁₀ oxide", "family": "amorphous oxide semiconductors", "design": {"base": "In", "second": "Zn", "second_percent": 13, "third": "Ga", "third_percent": 17, "fourth": "W", "fourth_percent": 10}, "nominal_atomic_percent": {"Ga": 6.58, "In": 23.21, "O": 61.32, "W": 3.87, "Zn": 5.03}, "method": "One cell of this glass, which learned potentials quenched from the melt and DFT then relaxed. One cell's values scatter about the glass's. Springs kept the hot anions from pairing. So fast a quench leaves more disorder than a real glass has, and the composition may really crystallise or unmix. VASP then calculated the cells in r²SCAN+rVV10 at one k-point, without spin. A cell counts as relaxed if no force is over 0.15 eV/Å. A learned potential proposes how the ions follow a strain or a field, and directions in which it slides are pinned. That can leave one cell's modulus a fifth too high. The moduli are Voigt's averages, an upper bound. Neighbours are counted within 1.32 times the cation's usual distance to its three nearest anions, and their means are over the cations. The mean bond length averages each kind of bond's median. The formation energy is from the elements' crystals and molecules, whose runs had their own cutoff and k-meshes, with no correction. The electrons' responses are plain r²SCAN's. ε∞ is from our DFT code, by perturbation theory on a 3×3×3 mesh, with the cells as VASP had relaxed them. The ions' part of κ is VASP's, with Born charges from a finite field at one k-point. The spectrum is VASP's, of independent electrons on a 3×3×3 mesh, with the empty bands raised by HSE06's shift. Tauc's line is fitted where α is 30,000 to 200,000 per cm, and no gap is given where it ends well below the cells' lowest transitions. The index is at 633 nm, from our DFT code's ε∞, with that spectrum's dispersion.", "check_against_measurements": {"summary": "Against measurements on dense films and bulk glasses of oxides and oxynitrides, this method's mean error, and its root-mean-square error in a change, were: density 1% low and 5% (45 cases); Young's modulus 18% low and 21% (29 cases); index 1% high and 3% (34 cases); dielectric constant κ 3% low and 37% (76 cases); Tauc gap 13% low and 23% (31 cases, and 1 with no value). Over amorphous materials of all sorts, they were 1% high and 2% for 50 bond lengths, and 1% high and 13% for 53 coordination numbers. No formation energy or thermal conductivity was compared. Those cases had ε∞ from VASP's finite field at one k-point, so the index and κ with our DFT code's ε∞ haven't been compared with measurements.", "properties": {"density": {"bar": "met", "least_change_taken_as_resolved": "12%"}, "Young's modulus": {"bar": "missed, with an error in a change of 21% (23% among films), against a bar of 11% and 64% for predicting no change", "least_change_taken_as_resolved": "26%"}, "refractive index": {"bar": "missed, with an error in a change of 4.1% among films, against a bar of 3.5% and 19% for predicting no change", "least_change_taken_as_resolved": "7%"}, "dielectric constant κ": {"bar": "missed, with an error in a change of 37% (45% among films), against a bar of 15% and 90% for predicting no change", "least_change_taken_as_resolved": "57%"}, "mean bond length": {"bar": "missed, with an error in a change of 2.7% among films, against a bar of 2% and 22% for predicting no change", "least_change_taken_as_resolved": "4%"}, "mean coordination number": {"bar": "missed, with an error in a change of 13% (15% among films), against a bar of 10% and 69% for predicting no change", "least_change_taken_as_resolved": "17%"}}}, "atoms_in_the_cell": {"Ga": 7, "In": 23, "O": 62, "W": 4, "Zn": 5}, "density_g_per_cm3": 6.581, "youngs_modulus_gpa": 102.297, "mean_coordination": 5.333, "mean_bond_length_angstrom": 2.072, "formation_energy_ev_per_atom": -1.884, "static_dielectric_constant": 15.949, "refractive_index": 2.116, "tauc_gap_ev": 2.837, "bulk_modulus_gpa": 101.943, "shear_modulus_gpa": 38.378, "electronic_dielectric_constant": 4.26, "hse06_gap_between_levels_at_gamma_ev": 2.748, "failures": [], "structure_from_the_learned_potential": {"cubic_cell_side_angstrom": 10.971, "positions_angstrom": {"Ga": [[5.234, 1.539, 10.66], [5.034, 9.844, 8.885], [4.312, 4.052, 8.876], [3.496, 6.974, 8.948], [7.157, 7.557, 9.318], [9.356, 6.847, 7.281], [10.589, 1.51, 10.578]], "In": [[4.446, 3.012, 3.958], [7.72, 10.466, 0.033], [7.567, 5.041, 4.358], [4.783, 10.916, 5.822], [0.89, 6.943, 0.245], [0.959, 4.878, 8.805], [8.816, 4.535, 9.83], [1.685, 1.562, 1.892], [8.236, 6.69, 1.234], [3.499, 4.384, 0.804], [2.055, 8.886, 3.185], [9.918, 9.503, 5.458], [6.407, 8.057, 6.232], [4.904, 7.429, 3.509], [10.249, 4.371, 2.036], [10.423, 1.846, 7.548], [10.448, 9.6, 1.571], [4.704, 7.388, 0.609], [1.681, 0.34, 5.499], [2.197, 7.972, 6.394], [7.624, 9.3, 3.246], [9.879, 1.486, 3.94], [2.076, 9.915, 10.712]], "O": [[7.355, 3.276, 8.93], [1.767, 6.939, 8.275], [6.959, 1.463, 0.589], [3.311, 10.387, 9.15], [0.621, 7.81, 2.126], [4.309, 5.551, 9.999], [8.849, 5.784, 2.968], [3.999, 8.877, 2.057], [10.327, 0.558, 5.854], [5.98, 6.403, 4.991], [4.063, 2.346, 9.487], [8.197, 3.898, 0.954], [10.144, 0.442, 9.015], [6.12, 4.051, 2.951], [8.661, 2.643, 6.724], [3.735, 6.039, 2.087], [5.472, 1.33, 3.107], [6.353, 10.129, 1.758], [8.195, 9.018, 9.598], [0.467, 3.779, 6.352], [6.093, 1.374, 7.048], [2.716, 4.224, 7.965], [0.768, 4.977, 3.498], [8.572, 8.716, 1.446], [6.597, 3.597, 5.443], [4.225, 7.156, 7.192], [7.442, 6.11, 10.377], [3.429, 4.496, 5.047], [9.182, 5.666, 5.783], [0.731, 6.395, 5.691], [1.574, 1.578, 7.292], [0.958, 9.257, 4.967], [5.791, 9.712, 7.223], [2.88, 7.846, 10.613], [1.677, 5.018, 10.832], [5.373, 8.114, 9.644], [3.018, 9.959, 6.402], [6.298, 7.26, 1.971], [5.47, 4.263, 7.504], [10.157, 8.487, 7.289], [1.458, 10.392, 1.741], [7.525, 6.973, 7.621], [0.985, 1.447, 3.869], [9.719, 3.638, 4.166], [3.026, 7.423, 4.422], [5.653, 9.52, 4.272], [9.479, 10.376, 3.467], [9.554, 0.278, 0.616], [10.469, 3.127, 9.411], [5.302, 3.18, 0.7], [8.141, 8.471, 5.08], [10.023, 5.691, 8.523], [6.007, 0.047, 9.85], [10.05, 5.751, 0.429], [4.044, 0.505, 0.941], [3.701, 1.726, 5.474], [1.484, 1.093, 10.622], [10.833, 2.517, 1.358], [8.046, 2.021, 2.969], [3.349, 10.73, 3.657], [3.0, 3.103, 2.359], [0.23, 8.873, 10.496]], "W": [[6.929, 2.914, 7.161], [4.733, 10.745, 2.445], [7.003, 2.854, 1.791], [10.808, 4.938, 5.153]], "Zn": [[2.542, 1.241, 8.906], [10.031, 9.479, 9.001], [2.563, 3.122, 6.385], [4.619, 5.484, 6.233], [2.563, 5.618, 3.66]]}}, "structure_relaxed_by_dft": {"cubic_cell_side_angstrom": 10.936, "positions_angstrom": {"Ga": [[5.228, 1.528, 10.616], [5.014, 9.809, 8.84], [4.328, 4.049, 8.857], [3.486, 6.963, 8.931], [7.136, 7.522, 9.299], [9.328, 6.819, 7.252], [10.56, 1.507, 10.547]], "In": [[4.479, 3.014, 3.986], [7.714, 10.436, 0.005], [7.522, 5.01, 4.35], [4.771, 10.876, 5.803], [0.899, 6.921, 0.222], [0.953, 4.843, 8.765], [8.774, 4.508, 9.797], [1.701, 1.567, 1.901], [8.216, 6.649, 1.237], [3.492, 4.361, 0.808], [2.038, 8.846, 3.177], [9.864, 9.468, 5.421], [6.371, 7.995, 6.231], [4.873, 7.396, 3.512], [10.242, 4.369, 2.02], [10.374, 1.848, 7.509], [10.415, 9.557, 1.56], [4.709, 7.35, 0.615], [1.686, 0.338, 5.472], [2.159, 7.95, 6.381], [7.582, 9.219, 3.203], [9.84, 1.47, 3.901], [2.1, 9.896, 10.702]], "O": [[7.31, 3.228, 8.93], [1.747, 6.91, 8.266], [6.959, 1.467, 0.578], [3.292, 10.35, 9.103], [0.615, 7.762, 2.119], [4.309, 5.547, 9.99], [8.832, 5.759, 2.976], [3.978, 8.851, 2.051], [10.249, 0.56, 5.826], [5.944, 6.359, 4.981], [4.062, 2.331, 9.428], [8.201, 3.887, 0.952], [10.105, 0.44, 8.976], [6.093, 4.079, 2.908], [8.634, 2.713, 6.709], [3.735, 6.023, 2.081], [5.455, 1.344, 3.076], [6.333, 10.099, 1.721], [8.191, 8.979, 9.543], [0.464, 3.799, 6.387], [6.07, 1.357, 7.044], [2.738, 4.239, 7.929], [0.763, 4.956, 3.492], [8.548, 8.676, 1.403], [6.515, 3.532, 5.392], [4.216, 7.158, 7.174], [7.379, 6.066, 10.366], [3.406, 4.478, 5.038], [9.118, 5.647, 5.757], [0.701, 6.401, 5.676], [1.552, 1.57, 7.257], [0.941, 9.238, 4.943], [5.796, 9.678, 7.184], [2.876, 7.831, 10.595], [1.678, 4.98, 10.798], [5.356, 8.093, 9.622], [3.011, 9.912, 6.385], [6.304, 7.266, 2.008], [5.506, 4.306, 7.495], [10.148, 8.455, 7.24], [1.449, 10.365, 1.751], [7.494, 6.917, 7.603], [0.98, 1.46, 3.866], [9.692, 3.615, 4.181], [3.003, 7.393, 4.423], [5.618, 9.531, 4.213], [9.426, 10.324, 3.443], [9.527, 0.286, 0.629], [10.436, 3.114, 9.379], [5.287, 3.178, 0.685], [8.089, 8.419, 5.057], [9.984, 5.667, 8.504], [6.005, 0.046, 9.792], [10.025, 5.744, 0.412], [4.027, 0.488, 0.919], [3.691, 1.717, 5.47], [1.499, 1.101, 10.591], [10.807, 2.508, 1.369], [8.011, 2.022, 2.98], [3.325, 10.721, 3.646], [3.009, 3.103, 2.386], [0.247, 8.854, 10.461]], "W": [[6.89, 2.909, 7.145], [4.723, 10.702, 2.446], [6.981, 2.854, 1.778], [10.756, 4.921, 5.144]], "Zn": [[2.531, 1.242, 8.859], [10.031, 9.443, 8.954], [2.549, 3.116, 6.364], [4.56, 5.472, 6.231], [2.551, 5.582, 3.635]]}}, "run_times": ["r²SCAN response to a field in our DFT code, 4 runs (101 atoms): 31 to 35 s each on one H100."]}